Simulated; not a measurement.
{"formula": "Sc6Pd5Ga", "space_group": "Cmmm", "property": "plasma frequency and Fermi velocity", "method": {"name": "r²SCAN", "program": "The DFT code and BoltzTraP2 26.3.1", "known_error": "In our tests on 28 metals, its plasma frequencies missed the measured ones by 13% in the median and were mostly too high, most of all in the magnets Fe and FeSn, at 1.7 and 2.6 times the measured."}, "notes": ["BoltzTraP2 interpolated the bands from 2940 irreducible k-points. The sums over the Fermi surface are at 300 K, without spin–orbit coupling. The plasma frequency is Drude's, unscreened. All electrons are taken to have one mean free path λ, which isn't calculated. Correlations that make electrons heavier are left out."], "values": {"plasma_frequency_eV": 4.83, "rms_fermi_velocity_1e5_m_per_s": 5.05, "resistivity_times_mean_free_path_1e-16_ohm_m2": 11.3, "lowest_plasma_frequency_eV": 4.51, "highest_plasma_frequency_eV": 5.09, "resistivity_times_mean_free_path_along_best_axis_1e-16_ohm_m2": 9.97, "resistivity_times_mean_free_path_along_worst_axis_1e-16_ohm_m2": 12.6}, "structure": {"cell": {"a": 4.681, "b": 14.03, "c": 6.594}, "sites": [["Sc", "4k", 0, 0, 0.2456], ["Sc", "8n", 0, 0.3316, 0.2501], ["Pd", "2b", 0.5, 0, 0], ["Pd", "4i", 0, 0.1684, 0], ["Pd", "4j", 0, 0.1601, 0.5], ["Ga", "2c", 0.5, 0, 0.5]], "relaxed_in": "r²SCAN", "starting_structure": "a calculated one from the Alexandria database"}, "ground_state": {"method": "r²SCAN", "program": "dft", "energy_above_hull_meV_per_atom": 6, "magnetic_order": "none"}, "notes_on_the_results": {"notes": ["The plasma frequency is 5.09 eV along a, 4.87 along c and 4.51 along b, with a root mean square of 4.83. On their own k-mesh, these sums have 0.63 states per eV and atom at the Fermi level.", "The resistivity times λ is 9.97 × 10⁻¹⁶ Ω m² along a, 11.5 along c and 12.6 along b, with a harmonic mean of 11.3."]}, "run_times": {"this_property": ["r²SCAN single point with band energies, 12 runs (12 atoms, 192 k-points): from 11 s (bands at 70 k-points) to 42 s (bands at 980 k-points) on 16 vCPUs (AMD EPYC), summing to 4.8 min.", "BoltzTraP2, band interpolation and Boltzmann transport, 5 runs (12 atoms, 9 bands): from 5 s (70 irreducible k-points) to 61 s (2,940 irreducible k-points) on 4 vCPUs (AMD EPYC), summing to 88 s.", "Together these used 82 vCPU-minutes."]}}